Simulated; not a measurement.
{"formula": "Zr3TiRh2", "space_group": "P4mm", "property": "relaxed structure and formation energy", "method": {"name": "r²SCAN", "program": "dft", "known_error": "On alloys and other crystals with few anions or none in our tests, it missed measured formation enthalpies by 0.05 eV per atom and volumes by 1.5% on average. Its competing phases and elements may have used any of our builds. Put on one zero, their energies agreed within 0.13 meV per atom in nine of ten, but about one magnetic run in fifty ended in another state."}, "notes": ["A learned potential took the relaxation's first steps, and DFT finished it. No distortion of lower symmetry was looked for, except any that an order of spins or orbitals brings, so the crystal may be unstable against one.", "The hull is built from a list of measured and predicted phases of these elements, in the same method. Most of those were relaxed by a learned potential and then loosely by DFT, which in a few left the potential's cell as it was.", "In our tests the cohesive energies of 22 transition metals missed by 0.4 eV per atom on average, and a compound carries its elements' errors in proportion.", "The states at the Fermi level are averaged over about 0.1 eV.", "A label such as Zr1 counts that element's sites, in the structure's order.", "The formation energy is relative to ω-Zr (lower in r²SCAN than its usual form), ω-Ti (lower in r²SCAN than its usual form) and fcc Rh.", "Our list of phases has no other structure of this formula, so none was compared."], "structure": {"cell": {"a": 3.239, "c": 10.453}, "sites": [["Zr", "1a", 0, 0, 0], ["Zr", "1a", 0, 0, 0.3192], ["Zr", "1b", 0.5, 0.5, 0.5181], ["Ti", "1b", 0.5, 0.5, 0.8211], ["Rh", "1a", 0, 0, 0.6808], ["Rh", "1b", 0.5, 0.5, 0.159]], "relaxed_in": "r²SCAN", "before_relaxation": {"source": "a calculated one from the Open Quantum Materials Database", "space_group": "P4mm", "cell": {"a": 3.251, "c": 10.453}, "sites": [["Zr", "1a", 0, 0, 0], ["Zr", "1a", 0, 0, 0.3211], ["Zr", "1b", 0.5, 0.5, 0.5192], ["Ti", "1b", 0.5, 0.5, 0.8226], ["Rh", "1a", 0, 0, 0.6833], ["Rh", "1b", 0.5, 0.5, 0.1601]]}}, "values": {"formation_energy_eV_per_atom": -0.579, "energy_above_hull_meV_per_atom": 51, "cohesive_energy_eV_per_atom": 6.02, "band_gap_eV": 0.0, "states_at_fermi_level_per_eV_per_atom": 0.69, "unenhanced_sommerfeld_coefficient_mJ_per_K2_per_mol_of_atoms": 1.62, "density_g_per_cm3": 7.99, "volume_Å3_per_atom": 18.27, "magnetic_order": "none", "dimensions_of_bonding": 3, "is_polar": true, "nearest_neighbours_Å": {"Ti–Rh": 2.72, "Zr–Rh": 2.83}, "neighbours": {"Zr1": "5 Rh (4 at 2.83 and 1 at 3.34 Å), 4 Ti at 2.96 Å and 5 Zr (4 at 3.24 and 1 at 3.34 Å)", "Zr2": "4 Rh at 2.84 Å and 9 Zr (4 at 3.09, 4 at 3.24 and 1 at 3.34 Å)", "Zr3": "4 Rh at 2.85 Å, 8 Zr (4 at 3.09 and 4 at 3.24 Å) and 1 Ti at 3.17 Å", "Ti": "4 Rh at 2.72 Å, 5 Zr (4 at 2.96 and 1 at 3.17 Å) and 4 Ti at 3.24 Å", "Rh1": "4 Ti at 2.72 Å, 5 Zr (4 at 2.85 and 1 at 3.34 Å) and 4 Rh at 3.24 Å", "Rh2": "8 Zr (4 at 2.83 and 4 at 2.84 Å) and 4 Rh at 3.24 Å"}, "lowest_mixture_of_other_formulas": [{"formula": "ZrTiRh", "space_group": "Imma", "share_of_atoms": 0.5, "formation_energy_eV_per_atom": -0.668, "structure_is_from": "Alexandria"}, {"formula": "Zr2Rh", "space_group": "I4/mmm", "share_of_atoms": 0.5, "formation_energy_eV_per_atom": -0.591, "structure_is_by_analogy": true}], "energy_above_that_mixture_meV_per_atom": 51}, "notes_on_the_results": {"notes": ["The Zr₂Rh in the mixture lies 7 meV per atom below a measured form, which is in space group I4/mcm (COD 1524522).", "No lower state came from starting with parallel or opposed spins. The first, coarse run had moments, which died in the relaxation."]}, "run_times": {"relaxation_and_ground_state": ["The learned potential PET-MAD, first guess at the structure, which DFT may not use (6 atoms): 15 s on 4 vCPUs (AMD EPYC).", "r²SCAN single point, 10 runs: from 11 s (6 atoms, 288 k-points, light settings) to 40 s (12 atoms, 144 k-points, spin-polarised, light settings) on 4 vCPUs (AMD EPYC), summing to 3.8 min.", "r²SCAN single point (12 atoms, 144 k-points, spin-polarised, light settings): 15 s on 16 vCPUs (AMD EPYC).", "r²SCAN relaxation, 3 runs (6 atoms): from 11 s (768 k-points, 4 steps) to 18 s (384 k-points, spin-polarised, 5 steps) on 16 vCPUs (AMD EPYC), summing to 45 s.", "r²SCAN single point with band energies (6 atoms, 392 k-points, bands at 196 k-points): 24 s on 4 vCPUs (AMD EPYC).", "Together these used 34 vCPU-minutes."]}}